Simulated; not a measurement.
{"material": "amorphous Zr₀.₆Ga₀.₄O₁.₁N₀.₄₇ on 4H-SiC", "family": "amorphous insulators on GaN and silicon carbide", "design": {"channel": "4H-SiC", "host": "Zr", "guest": "Ga", "share": 0.4, "nitrogen": 0.3}, "what": "band alignment of amorphous Zr₀.₆Ga₀.₄O₁.₁N₀.₄₇ on 4H-SiC(0001)", "method": "The line-up is the mean of 10 stacks in r²SCAN, and the insulator's edges are the median of 6 vibrating cells in dielectric-dependent PBE0. All were quenched with the learned potential PET-MAD. The channel's edges are HSE06's, with spin–orbit coupling. The code is our DFT code, but for the channel's lattice and spin–orbit shift and the permittivity, which are VASP's. The interfaces are abrupt, with no interlayer. A stack has a gap if r²SCAN gives it over 0.3 eV at its one k-point. The others are averaged in, and the barriers are unsound if they are the majority. The optical permittivity is from r²SCAN in VASP.", "check_against_measurements": {"summary": "Barriers for holes were compared with 18 photoemission values from three groups, mostly of simple oxides on GaN. A change of insulator within one group's values was 0.63 eV off, against 1.03 eV for predicting no change, but among the metal oxides alone it was hardly better than predicting no change. Barriers for electrons failed the same check (1.6 eV off, no better than no change), and oxynitrides, the interface's own dipole and the other properties are unchecked.", "properties": {"barrier for holes": {"bar": "missed, with an error in a change of 0.63 eV, where 0.5 was allowed and predicting no change gives 1.03", "least_change_taken_as_resolved": "0.65 eV"}}, "failed": {"barrier for electrons": "an error in a change of 1.63 eV, against a bar of 0.50 and 1.60 for predicting no change"}}, "known_limit": "Against 12 measured cases on GaN and SiC, ten of this method's conduction edges were within about 0.8 eV, as often high as low. MgO's was about 3 eV too low, and that of an oxide of Al and Ti 1.5 eV too high. So a change in the barrier for electrons between insulators was no better than predicting none.", "caveats": ["By our own rule, a cell is partly crystallised if its cations' strongest Bragg peak is over half a perfect crystal's. Glassy ones have 0.15 to 0.4 of it, and some lie between.", "The hybrid's gaps of these glasses can miss those of real films by about 2 eV either way. Silica's is 9.9 eV against a measured 8.9 (Afanas'ev and Stesmans, 2000), and MgO's barriers on GaN are 2.3 eV for holes and 0.1 for electrons, against a measured 1.2 and 2.8 (Supardan and colleagues, 2019)."], "percent_of_stacks_with_a_gap": 100.0, "channel_gap_ev": 3.137, "values": {"electron_barrier_ev": -0.175, "hole_barrier_ev": 1.102, "insulator_gap_ev": 4.064, "density_g_cm3": 5.188, "optical_permittivity": 4.954}, "standard_errors_of_sampling": {"electron_barrier_ev": 0.095, "hole_barrier_ev": 0.06, "insulator_gap_ev": 0.071, "density_g_cm3": 0.061, "optical_permittivity": 0.072}, "partly_crystallised_but_counted_with_the_rest": {"stacks": "0 of 10", "cells_of_the_glass": "0 of 6"}, "definitions": "The barrier for holes is the channel's valence edge less the insulator's, and that for electrons is the insulator's conduction edge less the channel's. By our own rule, the glass's valence edge passes over one filled level for every 20 anions, which in oxides usually puts it 0.2 to 0.7 eV under the highest, and with nitrogen can put it further. Its conduction edge passes over up to as many empty levels that are spread over fewer than ten atoms.", "run_times": ["r²SCAN and HSE06 on the channel's crystal in our DFT code (8 atoms): 8 s on 16 vCPUs (Intel Xeon).", "melt, quench and vibrations of the glass with PET-MAD, 6 runs (110 atoms): 1,210 to 2,549 s each on 4 vCPUs (AMD EPYC, Intel Xeon).", "r²SCAN relaxation of the glass in our DFT code, 6 runs (110 atoms): 257 to 848 s each on 16 vCPUs (Intel Xeon).", "levels of the glass in our DFT code, once with HSE06 and twice with dielectric-dependent PBE0, 6 runs (110 atoms): 378 to 1,066 s each on 16 vCPUs (Intel Xeon).", "melt and quench of the insulator on the channel with PET-MAD, 10 runs (281 atoms): 705 to 1,694 s each on 16 vCPUs (AMD EPYC, Intel Xeon).", "r²SCAN relaxation of the stack in our DFT code, 10 runs (377 atoms): 244 to 441 s each on 16 vCPUs (Intel Xeon)."]}